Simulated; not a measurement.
{"formula": "Pr6Ti2O6S7", "space_group": "P2_1/m", "property": "band gap under pressure", "method": {"name": "r²SCAN, from cells of slightly less and more volume with the shape and atoms relaxed, at 0 K", "program": "our DFT code", "known_error": "In our tests of r²SCAN on nine mostly stiff crystals without moments, the gap's dE/d ln V was on average 1.0 eV from the measured one and its dE/dP 7 meV per GPa, though a soft crystal's error per GPa can be many times that; none of those tests used our PAW files with 4f in the core."}, "notes": ["With 4f held in the core, the band edges are those of the other electrons, and the real crystal may have a 4f level between them.", "The remaining notes are on the crystal's structure and ground state.", "Pr is calculated as trivalent, with its 4f electrons held in the core, so their moment and levels are left out. Its PAW file is pslibrary's, regenerated with an added f projector that was set by agreement with VASP.", "Pr's filled 4f level can really lie above the anions' bands, and narrow the gap greatly.", "The gap in r²SCAN is typically 20 to 30% too narrow, by our tests."], "caution": "Some of these results are doubtful; see the notes after them.", "structure": {"cell": {"a": 12.104, "b": 3.923, "c": 16.677, "beta": 97.68}, "sites": [["Pr", "2e", 0.0244, 0.25, 0.2085], ["Pr", "2e", 0.094, 0.25, 0.6189], ["Pr", "2e", 0.4367, 0.25, 0.6087], ["Pr", "2e", 0.4762, 0.25, 0.8757], ["Pr", "2e", 0.7813, 0.25, 0.6254], ["Pr", "2e", 0.8213, 0.25, 0.9733], ["Ti", "2e", 0.2948, 0.25, 0.1862], ["Ti", "2e", 0.7221, 0.25, 0.2654], ["O", "2e", 0.1669, 0.25, 0.1141], ["O", "2e", 0.226, 0.25, 0.2753], ["O", "2e", 0.2943, 0.25, 0.7166], ["O", "2e", 0.6829, 0.25, 0.8299], ["O", "2e", 0.8705, 0.25, 0.2894], ["O", "2e", 0.953, 0.25, 0.7143], ["S", "2e", 0.0528, 0.25, 0.9201], ["S", "2e", 0.0787, 0.25, 0.4404], ["S", "2e", 0.3835, 0.25, 0.0367], ["S", "2e", 0.4003, 0.25, 0.4324], ["S", "2e", 0.5016, 0.25, 0.2548], ["S", "2e", 0.7029, 0.25, 0.1271], ["S", "2e", 0.7332, 0.25, 0.4286]], "relaxed_in": "r²SCAN", "starting_structure": "a measured one from the Crystallography Open Database"}, "values": {"gap_slope_with_pressure_meV_per_GPa": -22.5, "gap_slope_with_log_volume_eV": 2.27, "least_direct_gap_slope_with_log_volume_eV": 2.27, "hydrostatic_bulk_modulus_GPa": 101}, "ground_state": {"method": "r²SCAN", "program": "our DFT code", "energy_above_hull_meV_per_atom": 2, "band_gap_eV": 1.47, "magnetic_order_without_4f_moments": "none"}, "notes_on_the_results": {"notes": ["With 2% less and more volume (steps of 0.02 in ln V), and the shape and atoms relaxed, the pressure changes by +2.12 and −1.91 GPa, which is a bulk modulus of 101 GPa. Each 1% of volume changes a by 0.36%, b by 0.23% and c by 0.42%, and the angles too.", "The r²SCAN gap changes by −46 meV when squeezed and by +45 meV when stretched, so dE/d ln V is 2.27 eV and dE/dP is −22.5 meV per GPa.", "The gap stays direct, so the least direct gap has nearly the same slope.", "Its elastic constants didn't settle whether the structure is mechanically stable, and these results are for it with its symmetry kept."]}, "run_times": {"this_property": ["Our DFT code, r²SCAN relaxation in a fixed cell, 7 runs (42 atoms, 48 k-points): from 54 s to 2.4 min (both of those: 6 steps) on 16 vCPUs, summing to 11 min.", "Our DFT code, r²SCAN single point with band energies, 3 runs (42 atoms, 12 k-points, bands at 42 k-points): 28 to 55 s each on 16 vCPUs (Intel Xeon), summing to 2.0 min.", "Together these used 3.4 vCPU-hours."]}}